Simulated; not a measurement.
{"formula": "CoPtTeO6", "space_group": "P4_2nm", "property": "altermagnetism and spin splitting", "method": {"name": "r²SCAN+U (U = 2.3 eV on Co)", "program": "dft", "known_error": "Its classing of a given order agreed with a second analysis for all 137 antiferromagnets in our tests, so it is as sure as the calculated order and structure."}, "notes": ["These values belong to the calculated collinear order, which may well not be the real one, and another order would have others.", "In the calculated order, spins are opposed in half of the Co–Co pairs at 4.60 Å and in half at 5.69 Å. The real crystal's pattern can be another.", "The values leave out spin–orbit coupling.", "The remaining notes are on the crystal's structure and ground state.", "In our tests on oxides, the gap in r²SCAN with a U missed measured ones by 0.5 eV on average, and was about as often too wide as too narrow.", "r²SCAN+U can choose the wrong magnetic order, or give one to a crystal that really has none."], "structure": {"cell": {"a": 4.597, "c": 9.331}, "sites": [["Co", "2a", 0, 0, 0], ["Pt", "2a", 0, 0, 0.3338], ["Te", "2a", 0, 0, 0.669], ["O", "4c", 0.1897, 0.1897, 0.5045], ["O", "4c", 0.1923, 0.1923, 0.8286], ["O", "4c", 0.1995, 0.1995, 0.1682]], "relaxed_in": "r²SCAN+U (U = 2.3 eV on Co)", "starting_structure": "a calculated one from the Alexandria database"}, "values": {"is_altermagnet": false, "largest_spin_moment_within_a_sphere_μB": 2.56, "best_other_order_less_best_altermagnet_meV_per_magnetic_atom": -6.5}, "ground_state": {"method": "r²SCAN+U", "program": "dft", "energy_above_hull_meV_per_atom": 0, "magnetic_order": "antiferromagnetic"}, "notes_on_the_results": {"notes": ["It isn't an altermagnet, since a translation takes one spin's atoms to the other's, which makes the two spins' bands the same at every k-point. Of the orders that were searched, the best altermagnet lies 6.5 meV per Co higher. That compares the best order of each sort on the structure and k-points of the search's rougher runs, and so leaves out what each gains by relaxing."]}}